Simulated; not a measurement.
{"title": "A matched pair for the selective deposition of Ru: Ru(tmm)(CO)₃, with BuSH as the inhibitor, on Ru(0001) and on chlorinated cristobalite", "precursor": "Ru(tmm)(CO)₃ [tricarbonyl(trimethylenemethane)ruthenium]", "inhibitor": "BuSH [butanethiol]", "co-reactant": "H₂ [hydrogen]", "series": ["Selective deposition: Ru(tmm)(CO)₃ [tricarbonyl(trimethylenemethane)ruthenium], after BuSH [butanethiol], on two surfaces. The first is bare Ru(0001), and the second is each member in turn"], "method": "Plane-wave PAW DFT, on periodic slabs. Learned potentials quenched any glass and proposed the poses and paths, and r²SCAN+rVV10 refined the lowest, so it gives the structures, bond lengths and charges. The other functionals' energies are single points on those structures, with hybrids only where the slab has a gap. A lower pose or path may exist, and only a few sorts of first reaction were searched. On a layer those were up to three sorts at what is left of the surface, and one attack on the inhibitor.", "known_errors": "Such calculations failed our test of whether they predict a measured selectivity. A kinetic rule, which we fixed beforehand, turned their energies into a call of growth on one surface, on the other, or with no selectivity. It was right for 22 of 50 published cases (44%), where always saying “no selectivity” is right for 25. Of the 25 selective cases it got 6 and had 3 backwards, and it called 9 of the other 25 selective. Where all the functionals agreed it was right for 19 of 38. On 24 further cases it got 11, as does that same guess. This tests the slabs, the energies and that rule together, and says nothing of any one energy's accuracy. The simpler comparisons of rates that are given here weren't tested themselves, and neither they nor the methods' agreement should be read as a forecast of whether or where a film grows. Each surface is one small, ideal patch, which is taken to stay as it is. A rate is that of the most reactive site that was found, however scarce, so a face with few such sites can seem as reactive as one with many. Steps, grain boundaries, dirt, later reactions, the precursor's decomposition in the gas and the growth of nuclei are left out, so a ratio of first steps' rates isn't a film's selectivity. This method's transition states missed our check against measurements: r²SCAN+rVV10 put 18 of 19, mostly of small molecules on silicon and metals, lower against the gas than experiments do, and was off by 0.38 eV on average (76% of their mean size, or 3.7 decades in a rate at 250 °C), and rev-vdW-DF2 by 0.30 eV (59%). A second check judged r²SCAN+rVV10's mean errors by pass marks that we fixed beforehand. Its measurements are mostly of small molecules, and its desorptions mostly of weakly bound ones, near 200 K. The 55 free-energy barriers to desorption from metals were 22% off, mostly too high, which passes, but is no better than guessing one value for all (rev-vdW-DF2 was 30% off, mostly too low, and misses). Without Au and Ag r²SCAN+rVV10's error is 32%, which would miss. The 31 on bare oxides and graphite were 18% off, which passes (rev-vdW-DF2 was 29% off, and misses). The 20 prefactors of desorption were 1.5 decades off, mostly too high, which only just passes, but is no better than guessing one value for all. The 16 free-energy barriers to a first reaction on metals were 26% off, mostly too low, which misses (rev-vdW-DF2 was 26% off, mostly too low, and misses). The 14 free-energy barriers to a layer's decomposition on metals were 51% off, mostly too high, which misses, and is no better than guessing one value for all (rev-vdW-DF2 was 50% off, and misses). The worst was four times too high, in a perfect layer that left its fragments no free site, and 3 more layers gave no value. The 10 chances that a precursor reacts at a collision were 4.2 decades off, too high in 8, which misses, and is no better than guessing one value for all (rev-vdW-DF2 was 4.0 decades off, too high in 8, and misses). About half of those references are our estimates from the dose that saturates a face, whereas the calculation is for its best site. The 12 chances that H₂ or CH₄ reacts at a collision with a metal were 1.6 decades off, too high in 12, which passes (rev-vdW-DF2 was 1.0 decades off, too high in 10, and passes). The 43 full layers' densities were 27% off, which misses. On metals the outcome was right for 42 of 43 molecules that react on heating, and 18 of 27 that leave whole, which misses. Another 5 of its slowest cases hadn't ended. No rate was checked for a precursor of Mo, Ru or Hf, on a native oxide, or for any precursor on a layer.", "definitions": "Energies are electronic ones, in eV, with no zero-point term. A binding energy, a top and a reaction energy count from the surface and the molecule apart, and are negative where they lie lower. A reaction's top is its highest saddle, or what stands in for one, and its products may lie higher still. Its barrier is that top above the whole molecule's bound state, as it's given. No barrier was searched between that state and the gas or a path's start, so the desorption barrier is taken as the binding's size. A reaction's values are those of the site where its path was followed, and its product may lie lower at another. A table of the fastest reaction's rates takes each method's own fastest at each temperature. But on a layer each reaction's way in from the gas was followed too, and gives the top where it's the harder step. A layer's loss counts from the intact layer, with any co-reactant apart. It's that of one of the better-held molecules, so a weaker one may go sooner, and the last ones later. A method that has no value for it is given r²SCAN+rVV10's in the fates. Those and the uptakes are a freshly dosed layer's, before any co-reactant. A star marks what is bound to the surface, and ·H a molecule or ligand that has taken up a hydrogen.", "rates": {"about": "Rates are by transition-state theory, from each named method's energies on r²SCAN+rVV10's structures, with a value for each temperature. The spread is the range of the methods' logarithms. rev-vdW-DF2 and optB88-vdW are close kin, so their agreement shows little. Gases are ideal, with their translation, rigid rotation, symmetry number and spin. Calculated vibrations are r²SCAN+rVV10's harmonic ones, of the whole molecule and of the surface's light atoms that it engages. A small imaginary one counts as real, and any under 50 cm⁻¹ is raised to that. Estimated vibrations come from a rule of ours, which turns a gas's rigid motions into soft vibrations and is fitted to calculated ones, so their prefactors are only typical ones. On 919 calculated states, most of them outside that fit, it misses the free energy's thermal part by 12% on average (about 13-fold in a rate at 280 °C), and by far more with bulky ligands, so it's shifted to match a like calculated state where there is one. For a bulky precursor that is bonded or reacting on an insulator's layer, that shift instead comes from fits of ours to how tightly its structure is held, made on about 4,000 calculated states. With each face left out in turn, they miss those states' thermal part by 5% on average (about threefold in a rate at 250 °C). They're less sure in the most crowded states, and at a top that is no saddle. On a conductor's layer the same fits are used, and are less sure, since they were made on insulators. They're corrected there by half of their mean miss on the clean face, for that precursor or else for others. Every site is taken to cover 0.2 nm², to match the calculated one, to ignore its neighbours and to trap each molecule that strikes it while it's empty. Desorption follows from that by detailed balance. “At once” marks a constant over kT/h, about 10¹³ s⁻¹, where this theory fails and no spread is given. A reaction's rate is how fast an unreacted site is converted for good, if that were its only reaction. A product can fall back until its by-product leaves, or until a further step uses it up, which is assumed to take a second. Only the time that a site spends unreacted is counted, so a rate can exceed that step's. A layer's group that leaves as a molecule counts as lost only once it's in the gas. An H atom that splits off an arriving molecule on a metal is assumed not to return. The rate includes the wait for a molecule, so it can't exceed the collisions, and methods that all reach that limit may still differ on the barrier. Tunnelling, other conformers and a weakly bound molecule's free gliding are left out, so the spread isn't the whole error. These are single steps on an ideal face, and not rates of growth.", "celsius": [150, 250, 350], "pressures_Pa": {"precursor": 10, "inhibitor": 100, "co-reactant": 100}}, "surfaces": {"Ru(0001)": {"is": "bare Ru(0001)", "work_function_eV": {"r²SCAN+rVV10": 5.15}}, "chlorinated cristobalite": {"is": "α-cristobalite SiO₂(101) with 4.9 Cl per nm²", "slab's_band_edges_from_the_vacuum_eV": {"r²SCAN+rVV10": {"highest_filled": -8.57, "lowest_empty": -1.79}, "HSE06-D3(BJ)": {"highest_filled": -9.26, "lowest_empty": -1.52}}}}, "precursor_on_the_clean_surfaces": {"Ru(0001)": {"cell": "1.01 nm², 64 atoms before the gas, 3×3 k-points and 540 eV", "doubts": ["Some of these results are doubtful; see the notes after them."], "whole_molecule": {"held_by": "10 bonds between its C and the face's Ru, 3 bonds between its Ru and the face's Ru and 1 bond between its O and the face's Ru", "shortest_distances_Å": {"its C to the face's Ru": 2.0, "its Ru to the face's Ru": 2.66, "its O to the face's Ru": 2.19}, "its_most_stretched_bond": "Ru–C, by 61%", "bader_charge_of_the_bound_molecule_e": -1.39, "binding_energy_eV": {"r²SCAN+rVV10": -4.17, "rev-vdW-DF2": -3.54, "optB88-vdW": -3.2, "spread": "0.97 eV (23%)"}, "vibrations": "calculated", "desorption": {"log10_prefactor_per_second_at_250_C": 18.9, "log10_rate_constant_per_second": {"r²SCAN+rVV10": [-32.3, -22.5, -15.8], "rev-vdW-DF2": [-24.7, -16.3, -10.7], "optB88-vdW": [-20.7, -13.1, -8.0], "spread": [11.6, 9.4, 7.8]}}}, "fastest_reaction_by_r²SCAN+rVV10_at_250_C": {"equation": "Ru(tmm)(CO)₃ → C₇H₅O₃Ru* + H*, by C–H scission", "doubts": ["Its top is the highest structure on the lowest way through all that DFT's search calculated, and may be no true saddle.", "Some of these results are doubtful; see the notes after them."], "sort": "scission of one of its C–H bonds", "lengths_at_its_top_Å": {"C–H, parting": 1.57}, "bader_charge_of_the_gas's_atoms_at_its_end_e": -1.74, "reaction_energy_eV": {"r²SCAN+rVV10": -4.55, "rev-vdW-DF2": -3.88, "optB88-vdW": -3.49, "spread": "1.06 eV (23%)"}, "vibrations": "calculated", "log10_prefactor_per_second_at_250_C": 13.1, "notes_on_the_results": {"doubts": ["An approximate top stands in for its transition state, so its rate is rough."]}}, "other_reactions": [{"equation": "Ru(tmm)(CO)₃ → Ru(tmm)(CO)₂* + CO*", "doubts": ["Some of these results are doubtful; see the notes after them."], "r²SCAN+rVV10": {"reaction_energy_eV": -4.26}, "notes_on_the_results": {"doubts": ["At 250 °C its product mostly falls back.", "Its top has no imaginary vibration among the atoms that were moved, so it's very flat, or needs more of the face to move.", "Its reaction energy is that of a lower form of the product, to which no way was calculated."]}}], "notes_on_the_results": {"doubts": ["The bound molecule has a bond far longer than in the gas (Ru–C, by 61%), so it's only loosely called whole. Its binding, and the barriers that count from it, are those of a molecule that has already opened or partly come apart."]}}, "chlorinated cristobalite": {"cell": "1.63 nm², 104 atoms before the gas, 1×1 k-points and 540 eV", "whole_molecule": {"held_by": "no bond or hydrogen bond, going by distances", "shortest_distances_Å": {"its O to the face's Cl": 3.18}, "bader_charge_of_the_bound_molecule_e": -0.02, "binding_energy_eV": {"r²SCAN+rVV10": -0.48, "rev-vdW-DF2": -0.37, "optB88-vdW": -0.6, "HSE06-D3(BJ)": -0.49, "ωB97M-V": -0.53, "spread": "0.23 eV (48%)"}, "vibrations": "calculated", "desorption": {"log10_rate_constant_per_second": {"r²SCAN+rVV10": [12.8, "at once", "at once"], "rev-vdW-DF2": ["at once", "at once", "at once"], "optB88-vdW": [11.3, 12.5, "at once"], "HSE06-D3(BJ)": [12.6, "at once", "at once"], "ωB97M-V": [12.1, "at once", "at once"]}}}, "fastest_reaction_by_r²SCAN+rVV10_at_250_C": {"equation": "Ru(tmm)(CO)₃ → Ru(tmm)(CO)₂* + CO", "sort": "loss of its CO to the gas", "lengths_at_its_top_Å": {"Ru–C, parting": 3.05, "Ru–Cl, forming": 3.05}, "reaction_energy_with_the_by_product_in_the_gas_eV": {"r²SCAN+rVV10": 1.34, "rev-vdW-DF2": 1.38, "optB88-vdW": 1.15, "HSE06-D3(BJ)": 1.24, "ωB97M-V": 1.01, "spread": "0.37 eV (28%)"}, "desorption_barrier_of_the_by_product_eV": {"r²SCAN+rVV10": 0.18, "rev-vdW-DF2": 0.12, "optB88-vdW": 0.21, "HSE06-D3(BJ)": 0.16, "ωB97M-V": 0.18, "spread": "0.09 eV (50%)"}, "vibrations": "calculated", "log10_prefactor_per_second_at_250_C": 14.3}}}, "inhibitor_on_the_clean_surfaces": {"Ru(0001)": {"cell": "1.01 nm², 64 atoms before the gas, 3×3 k-points and 510 eV", "whole_molecule": {"held_by": "2 bonds between its S and the face's Ru", "shortest_distances_Å": {"its S to the face's Ru": 2.3}, "bader_charge_of_the_bound_molecule_e": -0.01, "binding_energy_eV": {"r²SCAN+rVV10": -2.08, "rev-vdW-DF2": -1.77, "optB88-vdW": -1.71, "spread": "0.37 eV (18%)"}, "vibrations": "calculated", "desorption": {"log10_prefactor_per_second_at_250_C": 18.3, "log10_rate_constant_per_second": {"r²SCAN+rVV10": [-5.8, -1.2, 1.9], "rev-vdW-DF2": [-2.1, 1.8, 4.5], "optB88-vdW": [-1.4, 2.4, 4.9], "spread": [4.4, 3.6, 3.0]}}}, "fastest_reaction_by_r²SCAN+rVV10_at_250_C": {"equation": "BuSH → SBu* + H*, by S–H scission", "sort": "scission of its S–H bond", "lengths_at_its_top_Å": {"S–H, parting": 1.4}, "bader_charge_of_the_gas's_atoms_at_its_end_e": -0.54, "reaction_energy_eV": {"r²SCAN+rVV10": -3.55, "rev-vdW-DF2": -3.14, "optB88-vdW": -3.02, "spread": "0.53 eV (15%)"}, "vibrations": "calculated", "log10_prefactor_per_second_at_250_C": 12.3}, "other_reactions": [{"equation": "BuSH → C₄H₉S* + H*, by C–H scission", "doubts": ["Some of these results are doubtful; see the notes after them."], "r²SCAN+rVV10": {"reaction_energy_eV": -2.51}, "notes_on_the_results": {"doubts": ["Its reaction energy is that of a lower form of the product, to which no way was calculated."]}}]}, "chlorinated cristobalite": {"cell": "1.63 nm², 104 atoms before the gas, 1×1 k-points and 540 eV", "whole_molecule": {"held_by": "no bond or hydrogen bond, going by distances", "shortest_distances_Å": {"its S to the face's Cl": 3.44}, "bader_charge_of_the_bound_molecule_e": 0.0, "binding_energy_eV": {"r²SCAN+rVV10": -0.41, "rev-vdW-DF2": -0.37, "optB88-vdW": -0.56, "HSE06-D3(BJ)": -0.48, "ωB97M-V": -0.48, "spread": "0.19 eV (46%)"}, "vibrations": "calculated", "desorption": {"log10_rate_constant_per_second": {"r²SCAN+rVV10": ["at once", "at once", "at once"], "rev-vdW-DF2": ["at once", "at once", "at once"], "optB88-vdW": [11.4, 12.5, "at once"], "HSE06-D3(BJ)": [12.5, "at once", "at once"], "ωB97M-V": [12.4, "at once", "at once"]}}}, "fastest_reaction_by_r²SCAN+rVV10_at_250_C": {"equation": "Cl* + BuSH → SBu* + HCl", "sort": "condensation of its S–H with the face's Cl", "lengths_at_its_top_Å": {"Cl–Si, parting": 2.11, "H–S, parting": 1.34, "H–Cl, forming": 2.73, "S–Si, forming": 2.89}, "reaction_energy_with_the_by_product_in_the_gas_eV": {"r²SCAN+rVV10": 0.24, "rev-vdW-DF2": 0.2, "optB88-vdW": 0.12, "HSE06-D3(BJ)": 0.16, "ωB97M-V": 0.21, "spread": "0.12 eV (50%)"}, "desorption_barrier_of_the_by_product_eV": {"r²SCAN+rVV10": 0.33, "rev-vdW-DF2": 0.31, "optB88-vdW": 0.37, "HSE06-D3(BJ)": 0.34, "ωB97M-V": 0.27, "spread": "0.10 eV (30%)"}, "vibrations": "calculated", "log10_prefactor_per_second_at_250_C": 11.5}, "other_reactions": [{"equation": "BuSH → SBu* + H*, by S–H scission, opening one of the face's Si–O bonds", "r²SCAN+rVV10": {"reaction_energy_eV": 0.96}, "notes_on_the_results": {"doubts": ["At 250 °C its product mostly falls back.", "A path with a saddle 0.15 eV lower was passed over, for its poorer product or its other stages."]}}]}}, "inhibitor_layers": {"Ru(0001)": {"form": "a layer of C₄H₉S from BuSH, held by S–Ru bonds (BuSH → C₄H₉S* + ½ H₂)", "molecules_in_the_cell": 9, "molecules_per_nm2": 5.7, "height_Å": 7.7, "bonds_to_the_face": {"S–Ru": {"for_each_molecule": 2.8, "mean_Å": 2.37}}, "share_of_the_face_hidden_from_above": 0.99, "widest_opening_from_above_Å": 0.2, "widest_opening_with_one_missing_Å": 2.3, "energy_of_adding_the_first_eV": {"r²SCAN+rVV10": -2.93, "rev-vdW-DF2": -2.64, "optB88-vdW": -2.6, "spread": "0.33 eV (11%)"}, "loss_by_heat": {"equation": "C₄H₉S* → C₄H₉* + S*", "doubts": ["Some of these results are doubtful; see the notes after them."], "reaction_energy_eV": {"r²SCAN+rVV10": 0.16, "rev-vdW-DF2": 0.11, "optB88-vdW": 0.09, "spread": "0.07 eV (44%)"}, "vibrations": "calculated and estimated", "log10_rate_of_crossing_its_top_per_molecule_per_second": {"r²SCAN+rVV10": [4.7, 6.3, 7.4], "rev-vdW-DF2": [5.4, 6.8, 7.8], "optB88-vdW": [5.0, 6.5, 7.6], "spread": [0.7, 0.5, 0.4]}, "notes_on_the_results": {"doubts": ["By r²SCAN+rVV10 at 250 °C its product mostly falls back, so its rate of crossing is an upper limit on its decomposing by this path.", "In C₄H₉S* → C₄H₉* + S* nothing was followed to the gas. Its products were reached by no joined path, and may still lie far above their lowest places. So the molecule may decompose nearly as fast as it crosses that top.", "Its reaction energy is that of a lower form of the product, to which no way was calculated.", "The layer is crowded, in that its weakest molecule gains 1.0 eV less than a lone one in r²SCAN+rVV10. Any one molecule's loss can relieve that, so a fast loss may only thin the layer.", "Some states of C₄H₉S* → C₄H₈ + SH* were found at another of the layer's molecules than its first path, so the atoms that are listed for those may be a bystander's."]}}, "loss_by_H₂": {"equation": "C₄H₉S* + H₂ → BuSH + H*", "doubts": ["Some of these results are doubtful; see the notes after them."], "note": "In r²SCAN+rVV10 its top is crossed far faster than this, and the rate is set by the escape of what leaves.", "reaction_energy_with_the_by_product_adsorbed_eV": {"r²SCAN+rVV10": 0.46, "rev-vdW-DF2": 0.58, "optB88-vdW": 0.65, "spread": "0.19 eV (41%)"}, "reaction_energy_with_the_by_product_in_the_gas_eV": {"r²SCAN+rVV10": 1.57, "rev-vdW-DF2": 1.49, "optB88-vdW": 1.74, "spread": "0.25 eV (16%)"}, "vibrations": "calculated", "log10_rate_per_molecule_per_second": {"r²SCAN+rVV10": [-9.5, -5.2, -2.9], "rev-vdW-DF2": [-7.8, -4.5, -2.4], "optB88-vdW": [-10.8, -6.9, -4.3], "spread": [3.0, 2.4, 1.9]}, "notes_on_the_results": {"doubts": ["Another proposed path, which might be lower, came to nothing in DFT.", "A stretch of its way has no located saddle, and a higher one may lie there.", "Its saddle is very loose, or another motion's.", "This is of H₂'s binding. No bound state of the whole molecule was found.", "The layer is crowded, in that its weakest molecule gains 1.0 eV less than a lone one in r²SCAN+rVV10. Any one molecule's loss can relieve that, so a fast loss may only thin the layer."]}}}, "chlorinated cristobalite": {"no_layer": "No layer was built, since by r²SCAN+rVV10 the whole molecule leaves within a second even at 100 °C, and no reaction that was found would leave a lasting product within an hour at 1 kPa and up to 400 °C."}}, "precursor_on_a_full_layer": {"Ru(0001)": {"note": "These take the layer as given, though r²SCAN+rVV10 doesn't show it to stay at 150 or 250 or 350 °C.", "whole_molecule": {"held_by": "no bond or hydrogen bond, going by distances", "shortest_distances_Å": {"its C to an inhibitor's H": 2.79}, "height_of_its_Ru_above_the_undisturbed_layer's_highest_heavy_atom_Å": 3.1, "bader_charge_of_the_bound_molecule_e": -0.01, "binding_energy_eV": {"r²SCAN+rVV10": -0.4, "rev-vdW-DF2": -0.31, "optB88-vdW": -0.5, "spread": "0.19 eV (48%)"}, "vibrations": "estimated", "desorption": {"log10_rate_constant_per_second": {"r²SCAN+rVV10": ["at once", "at once", "at once"], "rev-vdW-DF2": ["at once", "at once", "at once"], "optB88-vdW": [12.9, "at once", "at once"]}}}}}, "precursor_on_a_layer_with_one_molecule_missing": {"Ru(0001)": {"note": "These take the layer as given, though r²SCAN+rVV10 doesn't show it to stay at 150 or 250 or 350 °C.", "not_searched": ["The products of scission of its Ru–CO bond didn't keep their bonds as DFT relaxed them."], "whole_molecule": {"held_by": "no bond or hydrogen bond, going by distances", "shortest_distances_Å": {"its H to an inhibitor's H": 2.17}, "height_of_its_Ru_above_the_undisturbed_layer's_highest_heavy_atom_Å": 2.1, "bader_charge_of_the_bound_molecule_e": -0.01, "binding_energy_eV": {"r²SCAN+rVV10": -0.52, "rev-vdW-DF2": -0.46, "optB88-vdW": -0.69, "spread": "0.23 eV (44%)"}, "vibrations": "estimated", "desorption": {"log10_rate_constant_per_second": {"r²SCAN+rVV10": [12.7, "at once", "at once"], "rev-vdW-DF2": ["at once", "at once", "at once"], "optB88-vdW": [10.6, 12.0, 12.8]}}}, "fastest_reaction_by_r²SCAN+rVV10_at_250_C": {"equation": "Ru(tmm)(CO)₃ → C₇H₅O₃Ru* + H*, by C–H scission", "doubts": ["Some of these results are doubtful; see the notes after them."], "sort": "scission of one of its C–H bonds", "lengths_at_its_top_Å": {"C–H, parting": 1.51}, "reaction_energy_eV": {"r²SCAN+rVV10": -0.26, "rev-vdW-DF2": 0.15, "optB88-vdW": -0.02, "spread": "0.41 eV (158%)"}, "vibrations": "estimated", "log10_prefactor_per_second_at_250_C": 11.2, "notes_on_the_results": {"doubts": ["By r²SCAN+rVV10 at 250 °C its H could return within a second, so its rate holds only if that H is carried off.", "Its saddle wasn't followed down to the reactants and the products."]}}, "other_reactions": [{"doubts": ["Some of these results are doubtful; see the notes after them."], "r²SCAN+rVV10": {"reaction_energy_with_the_by_product_in_the_gas_eV": 0.19}, "notes_on_the_results": {"doubts": ["Its top is a constrained structure, and no saddle.", "Its top is a structure with its bonds held at the far end of the learned potential's path, which was still rising there.", "The path was still rising at its top, so the true one may be higher, unless that rise was only the springs' strain.", "In the learned potential its products didn't keep the equation's bonds while they lay together on the surface, so only their energy apart is given.", "Other bonds changed too, or an inhibitor was pushed up, and the energies include that."]}}]}}, "comparison": {"about": "These are calculated steps on ideal slabs, and no forecast of whether or where a film grows, even where the methods agree. A rule that we built on such steps called 22 of 50 published cases of selective deposition rightly (44%), where always saying “no selectivity” gets 25. What follows comes from the same states as the rates above. The precursor's uptake is how often an empty site gains it for at least a second. Where the bound molecule stays that long, every collision is assumed to count, less any that a calculated saddle before that state turns back. Otherwise it's the collisions times the chance of its likeliest reaction that leaves its central atom there. It has a range where a product can fall back or carry that atom off, or where the whole molecule, if it ignored its neighbours, would fill most sites but leaves within a second, as the further step that uses that state up takes a second or no time. Where r²SCAN+rVV10 has a by-product leave within that second, its calculated exit is the further step, and gives no range. By our own criterion the inhibitor stays where a lone molecule takes the layer's form within 100 s at 100 Pa, and then can't return to the gas within a second. A form that loses an H to a metal, or an acidic one to a bare metallic nitride's N or a metal's adsorbed O (whose hop to the metal is assumed), stays instead unless it's over 0.2 eV uphill in free energy, with that H adsorbed or gone as H₂ at 0.1 Pa, and always where we lack the H's energy. The layer is then taken to be complete, unless heat removes one of its molecules, or takes one over the top of a scission on a metal (other than a β hydrogen's), within a second, which may only thin it, and the precursor then has no rate. Nor has it where a form that wouldn't last crosses such a top, or loses one of two fragments other than H, sooner than it returns to the gas. Otherwise, where no form stays the surface is taken to be clean, though a few molecules may still break there, and where only another form does, whose layer wasn't calculated, the precursor has no rate. A layer is full by our own cut-off on what a further molecule gains, and a missing molecule's site is as it was before the inhibitor came. Further bonds, cross-links and reactions of a molecule's leftover ligands are left out, and only a few sorts of loss were searched. A form that has given off a by-product is assumed not to return, though on a hydroxylated oxide it might, by taking a neighbouring OH's proton.", "the_inhibitor's_fate": {"Ru(0001)": {"r²SCAN+rVV10": ["thins or decomposes", "thins or decomposes", "thins or decomposes"], "rev-vdW-DF2": ["thins or decomposes", "thins or decomposes", "thins or decomposes"], "optB88-vdW": ["thins or decomposes", "thins or decomposes", "thins or decomposes"]}, "chlorinated cristobalite": {"r²SCAN+rVV10": ["reacts too slowly to stay", "reacts too slowly to stay", "reacts too slowly to stay"], "rev-vdW-DF2": ["reacts too slowly to stay", "reacts too slowly to stay", "reacts too slowly to stay"], "optB88-vdW": ["reacts too slowly to stay", "reacts too slowly to stay", "reacts too slowly to stay"], "HSE06-D3(BJ)": ["reacts too slowly to stay", "reacts too slowly to stay", "reacts too slowly to stay"], "ωB97M-V": ["reacts too slowly to stay", "reacts too slowly to stay", "reacts too slowly to stay"]}}, "log10_of_the_precursor's_uptake_on_Ru(0001)_over_that_on_chlorinated cristobalite": {"without the inhibitor": {"r²SCAN+rVV10": [20.6, 17.2, 14.9], "rev-vdW-DF2": [21.4, 17.9, 15.5], "optB88-vdW": [17.6, 14.8, 12.9], "spread": [3.8, 3.1, 2.6]}}, "at_250_C": {"the inhibitor": "By r²SCAN+rVV10, on Ru(0001) the inhibitor thins or decomposes, and on chlorinated cristobalite it reacts too slowly to stay. On Ru(0001) heat breaks up a better-held molecule of the layer in very roughly 10^-6 s (C₄H₉S* → C₄H₉* + S*, +0.2 eV), though its fragments may rejoin. What that leaves can differ from the calculated gap.", "without the inhibitor": "By r²SCAN+rVV10, on Ru(0001) the precursor binds by 4.2 eV and stays, and is assumed to be taken up at every collision, which is an upper limit, as any barrier on its way in is left out. On Ru(0001) its bound state already has a bond far longer than in the gas, and so is partly reacted. On chlorinated cristobalite the precursor is taken up by reacting (Ru(tmm)(CO)₃ → Ru(tmm)(CO)₂* + CO), at under 10^-10 s⁻¹. Its calculated uptake is at least tenfold faster on Ru(0001) by all 3 methods."}}, "run_times": {"about": "Measured hours of all the calculations that this pair draws on, most of which other records share. A card is a GPU.", "programs": ["dft", "dft", "PET-MAD-S 1.6.0", "dft-python", "simple-dftd3 1.7"], "r²SCAN+rVV10": {"core_hours": 2147.6}, "rev-vdW-DF2": {"core_hours": 302.7}, "optB88-vdW": {"core_hours": 303.92}, "HSE06-D3(BJ)": {"core_hours": 31.55}, "ωB97M-V": {"core_hours": 91.58, "card_hours": 0.01}, "searches, and other runs": {"core_hours": 913.13, "card_hours": 0.25}}}